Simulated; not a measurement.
{"formula": "ScPdSb", "space_group": "F-43m", "property": "infrared spectrum", "method": {"name": "r²SCAN, from the harmonic vibrations at Γ and the Born charges", "program": "dft", "known_error": "In our tests of r²SCAN on 200 measured infrared and Raman lines of 41 crystals, half of the frequencies were within 1.6% and nine in ten within 7%, soft ones worst, but no intensity was compared with a measurement."}, "notes": ["By symmetry, the optical modes are 2T2, seen in both Raman and infrared spectra.", "The values leave out spin–orbit coupling."], "caution": "The crystal's structure or ground state is in some doubt; see the notes after the results.", "values": {"infrared_active_lines": 2, "strongest_line_cm-1": 213, "its_intensity_km_per_mol": 430, "total_intensity_km_per_mol": 500, "highest_polar_longitudinal_frequency_cm-1": 230, "lines": [{"frequency_cm-1": 168, "symmetry": "T2", "relative_intensity": 16, "raman_active": true, "kinetic_energy": "Pd 50%, Sb 50%", "motion": "stretches Pd–Sb"}, {"frequency_cm-1": 213, "symmetry": "T2", "relative_intensity": 100, "raman_active": true, "kinetic_energy": "Sc 83%"}]}, "structure": {"cell": {"a": 6.342}, "sites": [["Sc", "4a", 0, 0, 0], ["Pd", "4c", 0.25, 0.25, 0.25], ["Sb", "4b", 0.5, 0.5, 0.5]], "relaxed_in": "r²SCAN", "starting_structure": "a calculated one from the Materials Project"}, "ground_state": {"method": "r²SCAN", "program": "dft", "energy_above_hull_meV_per_atom": 0, "magnetic_order": "none"}, "notes_on_the_results": {"notes": ["The Born charges, as means over directions and each element's atoms, are 2.27 for Sc, −2.45 for Pd and 0.19 for Sb. A flat surface's strongest phonon polariton, at which the permittivity is −1, lies at 229 cm⁻¹.", "The lines are at their harmonic, transverse frequencies. Stability away from Γ wasn't calculated. Intensities are areas, averaged over directions and for a mole of the formula as it's written. A relative one has the largest as 100. Only the main shares of the kinetic energy are given. A line with no motion named may still stretch bonds.", "The remaining notes are on the crystal's structure and ground state.", "Without spin–orbit coupling, a narrow gap in r²SCAN of a compound of Sb, Te, Hg or Tl can be too wide as well as too narrow."]}, "run_times": {"this_property": ["r²SCAN DFPT Γ-point phonons, permittivity and Born charges with their ground state (3 atoms, 7×7×7 k-mesh, 7×7×7 k-mesh for the density and further k-points of its own for the field's response): 25 s on 4 vCPUs (AMD EPYC)."]}}